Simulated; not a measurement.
{"formula": "RbGeB3O7", "space_group": "Pna2_1", "property": "large polarons", "method": {"name": "r²SCAN, by Fröhlich's model and Feynman's solution of it, from the band masses, the Born charges and the vibrations at Γ", "program": "dft", "known_error": "In our tests on six simple semiconductors and halides, the electrons' coupling lay within 20% of the value that follows from measurements in five (listed by Devreese, arXiv:cond-mat/0004497) and was half of it in CuCl (whose measured phonon we took from memory), and holes, edges of d or f bands and compounds of Pb, Bi or Po weren't tested."}, "notes": ["Masses are in electron masses, at the polar phonons' energy from each band edge, and α is the Fröhlich coupling. The model leaves out short-range forces, which can trap a carrier whatever its α.", "The remaining notes are on the crystal's structure and ground state.", "The gap in r²SCAN is typically 20 to 30% too narrow, by our tests."], "caution": "Some of these results are doubtful; see the notes after them.", "values": {"electron_frohlich_coupling": 3.29, "electron_polaron_binding_meV": 171, "electron_polaron_mass_m_e": 1.2, "hole_frohlich_coupling": 10.7, "hole_polaron_binding_meV": null, "hole_polaron_mass_m_e": null, "mean_longitudinal_polar_phonon_meV": 50}, "structure": {"cell": {"a": 9.402, "b": 9.477, "c": 6.974}, "sites": [["Rb", "4a", 0.0166, 0.1729, 0], ["Ge", "4a", 0.241, 0.6007, 0.0175], ["B", "4a", 0.026, 0.2756, 0.5524], ["B", "4a", 0.1506, 0.4254, 0.3113], ["B", "4a", 0.1763, 0.4829, 0.6427], ["O", "4a", 0.0616, 0.3187, 0.3554], ["O", "4a", 0.0861, 0.1353, 0.5916], ["O", "4a", 0.0846, 0.3799, 0.6922], ["O", "4a", 0.1273, 0.7374, 0.0771], ["O", "4a", 0.1916, 0.4385, 0.1229], ["O", "4a", 0.2037, 0.5151, 0.4503], ["O", "4a", 0.2511, 0.0669, 0.2691]], "relaxed_in": "r²SCAN", "starting_structure": "a measured one from the Crystallography Open Database"}, "ground_state": {"method": "r²SCAN", "program": "dft", "energy_above_hull_meV_per_atom": 0, "magnetic_order": "none"}, "notes_on_the_results": {"notes": ["ε∞ is 2.47 and ε₀ is 5.48, and 1/ε∞ − 1/ε₀, as a mean over directions, is 0.223. The longitudinal polar modes that screen most lie between 10 and 181 meV. One mean stands for them only roughly.", "Electrons, at Γ: the conductivity mass is 0.59, and α uses ⟨√m⟩² = 0.59. Summed over the polar modes, α is 3.29, and with a mean phonon of 50 meV the length √(ħ/2mω) is 11.4 Å. The polaron is bound by 171 meV, and its mass is 1.2.", "Holes, at Γ: the conductivity mass is 6.3, and α uses ⟨√m⟩² = 6.4. Summed over the polar modes, α is 10.74, and with a mean phonon of 50 meV the length √(ħ/2mω) is 3.4 Å. The polaron is bound by 757 meV, and its mass is 1300. The polaron's binding and mass count as no value, since so strongly coupled a carrier may well trap itself and hop, which a large polaron's model doesn't describe."]}, "run_times": {"this_property": ["r²SCAN DFPT Γ-point phonons, permittivity and Born charges with their ground state (48 atoms, 16 k-points, further k-points of its own for the field's response): 6.8 min on 4 vCPUs (Intel Xeon 6975P-C).", "r²SCAN single point with band energies (48 atoms, 16 k-points, bands at 56 k-points): 74 s on 16 vCPUs (Intel Xeon).", "Together these used 47 vCPU-minutes."]}}